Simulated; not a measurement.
{"formula": "Mg3CuAu2", "space_group": "Cmmm", "property": "optical response and colour of a metal", "method": {"name": "r²SCAN", "program": "dft", "known_error": "In our tests on 21 metals, its reflectance near 633 nm missed the measured one by 4 percentage points in the median, but by 19 to 28 in copper, TiN and AuAl₂, and in an earlier test by 38 in VN."}, "notes": ["The spectrum is that of independent particles, without local fields or spin–orbit coupling. The free electrons' damping isn't calculated, but taken as 0.1 eV. The transitions between bands are smeared by 0.1 eV, and their lifetimes, which would smooth peaks and dips, are left out.", "A reflectance is a flat surface's at normal incidence, and the colour is that of its mirror reflection in daylight. They and ε are means over polarisations. The film is free-standing and has that mean ε, and the sunlight is AM1.5G. The sphere is far smaller than the wavelength, and a value for a range is a mean over photon energy.", "r²SCAN puts the filled d bands of Au too high, so any transitions from them begin too low, in a true metal by some tenths of an eV.", "The lowest plasmon is taken as the first energy at which ε₁ rises through zero with an ε₂ under 2, or under 5 if that zero is sharp. The strongest peak of energy loss can lie far higher. Over 8 eV ε₁ often grazes zero, so the plasmon can be many eV wide, and another zero could have counted. Its energy hasn't been tested against measurement."], "values": {"unscreened_plasma_energy_of_free_electrons_eV": 8.12, "least_unscreened_plasma_energy_over_polarisations_eV": 7.99, "polarisation_of_plasmon_and_onset": "none, as they are those of the mean ε", "lowest_plasmon_eV": 8.54, "interband_onset_eV": null, "reflectance_percent": {"450 nm": 85, "550 nm": 86, "633 nm": 85, "650 nm": 84}, "permittivity_at_633_nm": {"ε1": -29, "ε2": 15}, "interband_ε2": {"0.5 eV": 55, "0.75 eV": 27, "1 eV": 25, "1.25 eV": 29, "1.5 eV": 27, "2 eV": 13, "3 eV": 3.4, "5 eV": 3.1}, "plasmonic_quality_−ε1/ε2_at_633_nm": 1.9, "colour_CIELAB": {"L*": 94, "a*": -1, "b*": 1, "C*": 1}, "sunlight_absorbed_by_an_opaque_piece_percent": 15, "daylight_through_a_10_nm_film_percent": 24, "width_of_hyperbolic_range_eV": 0.0, "absorption_of_a_small_sphere_in_water_um2_per_um3": {"400 to 700 nm": 9.5, "700 to 1350 nm": 2.2}, "mean_interband_ε2_from_800_to_2500_nm": 30}, "structure": {"cell": {"a": 4.517, "b": 13.569, "c": 3.283}, "sites": [["Mg", "2a", 0, 0, 0], ["Mg", "4i", 0, 0.3358, 0], ["Cu", "2c", 0.5, 0, 0.5], ["Au", "4j", 0, 0.1637, 0.5]], "relaxed_in": "r²SCAN", "starting_structure": "a calculated one from the Alexandria database"}, "ground_state": {"method": "r²SCAN", "program": "dft", "energy_above_hull_meV_per_atom": 41, "magnetic_order": "none"}, "notes_on_the_results": {"notes": ["The free electrons' plasma energy is 8.12 eV (8.2 along a, 8.0 along b and 8.2 along c). With the transitions between bands, the lowest plasmon lies at 8.54 eV, where the mean ε₁ rises through zero and ε₂, with the free electrons' part, is 1.8.", "Up to 8 eV, the mean ε₂ of the transitions between bands has a local peak of 3.7 at 5.3 eV. It is already over 1 at 0.3 eV, the lowest energy that is looked at, so no onset is given. A clear window, in which it stays under 1 just above the plasmon, is looked for only where the plasmon lies under 5 eV.", "Between 0.5 and 5 eV, a small sphere of it in water absorbs with its most prominent peak at 4.18 eV, where its cross-section for each volume is 213 μm² per μm³ and ε is −3.3 + 2.0i for the polarisation that absorbs most. The sphere's plasmon needs ε₁ near −3.5 and a small ε₂."]}, "run_times": {"this_property": ["r²SCAN single point with independent-particle optics (6 atoms, 560 k-points, 140-point k-mesh for the optics, 77 bands, k·p interpolation between the k-points): 45 s on 4 vCPUs (AMD EPYC)."]}}